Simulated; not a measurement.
{"formula": "FeNi14Rh", "space_group": "Amm2", "property": "orbital make-up of the electronic states", "method": {"name": "r²SCAN, with Löwdin's projections of the states", "program": "our DFT code", "known_error": "In our tests on 61 crystals, our DFT code and VASP agreed within 0.05 eV on a centre and 1 point on a share nine times in ten, but another choice of orbitals often changes a share by 10 to 60% of itself, and typically moves a centre by 0.1 eV, or by 0.3 for an early metal's d and 0.7 for a metal's p."}, "notes": ["Our DFT code projects the states on free atoms' orbitals, made orthogonal by Löwdin's method, and our own script averages over energy, so counts and shares are approximate.", "A shell's centre is the mean energy of the middle 80% of its filled states, over all its element's atoms, and its marks are the means around their 10% and 90% points. Its count includes its share of the bonds, so a formally empty shell has one too.", "Energies are from the Fermi level, and states are counted down to −12 eV. A shell may have gaps between its marks, so its centre is a mean and needn't be a level. Weight in a distant band can pull a mark far out, and the centre too.", "Densities of states are of both spins, and are converged to about 5%, except beside narrow peaks and in dips. Those at the Fermi level are averaged over about 0.1 eV, so beside a steep edge they take in its tail.", "The rest of the states lies in shells that aren't named, such as most elements' outer s, or in no orbital, as between the atoms. Most metals' empty p shells aren't projected on, so their neighbours' counts and shares take in part of that weight.", "The remaining notes are on the crystal's structure and ground state.", "r²SCAN puts the magnetic metals Cr, Fe and Co too low in energy beside many of their compounds, so one that has been made can seem unstable, most of all where that element is among its competing phases.", "r²SCAN can give a metal moments that are too large, or that the real one lacks, and can choose the wrong order."], "caution": "The crystal's structure or ground state is in some doubt; see the notes after the results.", "structure": {"cell": {"a": 8.129, "b": 4.973, "c": 8.625}, "sites": [["Fe", "2a", 0, 0, 0], ["Ni", "2b", 0.5, 0, 0.1677], ["Ni", "2b", 0.5, 0, 0.6674], ["Ni", "4c", 0.2504, 0, 0.835], ["Ni", "4c", 0.2535, 0, 0.3329], ["Ni", "4d", 0, 0.249, 0.2488], ["Ni", "4e", 0.5, 0.2504, 0.9165], ["Ni", "8f", 0.2541, 0.247, 0.0847], ["Rh", "2a", 0, 0, 0.4986]], "relaxed_in": "r²SCAN", "starting_structure": "a calculated one from the Alexandria database"}, "values": {"filled_shells": {"Fe 3d": {"electrons_per_atom": 6.6, "centre_eV": -3.61, "lower_mark_eV": -5.5, "upper_mark_eV": -1.2}, "Ni 3d": {"electrons_per_atom": 8.8, "centre_eV": -2.34, "lower_mark_eV": -4.3, "upper_mark_eV": -0.8}, "Rh 4d": {"electrons_per_atom": 8.4, "centre_eV": -3.35, "lower_mark_eV": -5.5, "upper_mark_eV": -0.8}}, "states_at_the_fermi_level_per_eV_per_atom": 1.02, "mean_states_per_eV_per_atom_in_ranges_from_the_fermi_level": {"−1.5 to 0 eV": 1.71, "−0.3 to 0 eV": 1.02, "0 to 0.3 eV": 1.12, "0 to 1.5 eV": 0.75}, "shares_at_the_fermi_level_percent": {"Ni 3d": 85, "Rh 4d": 4, "Fe 3d": 3, "the rest": 9}, "states_at_the_fermi_level_per_eV_per_atom_of_its_element": {"Fe 3d": 0.42, "Ni 3d": 0.99, "Rh 4d": 0.58}}, "ground_state": {"method": "r²SCAN", "program": "our DFT code", "energy_above_hull_meV_per_atom": 32, "magnetic_order": "ferromagnetic"}, "notes_on_the_results": {"notes": ["Within 1.5 eV of the Fermi level the density of states, per eV and atom and averaged over about 0.1 eV, is highest (2.94) at −1.20 eV. Within 1.5 eV of the Fermi level it is lowest (0.39) at the upper end of that range.", "The remaining notes are on the crystal's structure and ground state.", "The ground state leaves out spin–orbit coupling, which is strong on Rh, and can change or remove the moments, and with them the order and any gap."]}, "run_times": {"this_property": ["Our DFT code, r²SCAN single point with density of states (16 atoms, 320 k-points, 1,800-point k-mesh for the density of states, spin-polarised): 4.1 min on 16 vCPUs (AMD EPYC)."]}}